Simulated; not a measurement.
{"material": "amorphous Sc₀.₉Zr₀.₁O₁.₅₅ on 4H-SiC", "family": "amorphous insulators on GaN and silicon carbide", "design": {"channel": "4H-SiC", "host": "Sc", "guest": "Zr", "share": 0.1, "nitrogen": 0}, "what": "one periodic stack of amorphous Sc₀.₉Zr₀.₁O₁.₅₅ and 4H-SiC(0001), with two interfaces", "formula": "Sc36Zr4C120H24O74Si120", "method": "Quenched from the melt with the learned potential PET-MAD, and partly relaxed in r²SCAN with the channel's inner planes held. The barriers use this stack's line-up, HSE06 edges for the channel, and dielectric-dependent PBE0 edges for the vibrating glass. The channel is two mirrored halves, whose backs are capped with hydrogen and face each other across a gap.", "check_against_measurements": {"summary": "Barriers for holes were compared with 18 photoemission values from three groups, mostly of simple oxides on GaN. A change of insulator within one group's values was 0.63 eV off, against 1.03 eV for predicting no change, but among the metal oxides alone it was hardly better than predicting no change. Barriers for electrons failed the same check (1.6 eV off, no better than no change), and oxynitrides, the interface's own dipole and the other properties are unchecked.", "properties": {"barrier for holes": {"bar": "missed, with an error in a change of 0.63 eV, where 0.5 was allowed and predicting no change gives 1.03", "least_change_taken_as_resolved": "0.65 eV"}}, "failed": {"barrier for electrons": "an error in a change of 1.63 eV, against a bar of 0.50 and 1.60 for predicting no change"}}, "known_limit": "Against 12 measured cases on GaN and SiC, ten of this method's conduction edges were within about 0.8 eV, as often high as low. MgO's was about 3 eV too low, and that of an oxide of Al and Ti 1.5 eV too high. So a change in the barrier for electrons between insulators was no better than predicting none.", "caveats": ["By our own rule, a cell is partly crystallised if its cations' strongest Bragg peak is over half a perfect crystal's. Glassy ones have 0.15 to 0.4 of it, and some lie between.", "The hybrid's gaps of these glasses can miss those of real films by about 2 eV either way. Silica's is 9.9 eV against a measured 8.9 (Afanas'ev and Stesmans, 2000), and MgO's barriers on GaN are 2.3 eV for holes and 0.1 for electrons, against a measured 1.2 and 2.8 (Supardan and colleagues, 2019)."], "quench_ps": 13.8, "partly_crystallised": false, "strongest_bragg_peak_of_the_cations": 0.288, "barriers_ev": {"electrons": -0.032, "holes": 2.719}, "r2scan_gap_at_one_k_point_ev": 2.159, "largest_force_left_ev_angstrom": 0.075, "structure_from_learned_potential": {"lattice_angstrom": [[9.228, 5.328, 0.0], [-9.228, 5.328, 0.0], [0.0, 0.0, 46.19]], "sites_fractional": [["Si", 0.9948, 0.4992, 0.5926], ["Si", 0.166, 0.832, 0.5927], ["Si", 0.9996, 0.0003, 0.5946], ["Si", 0.163, 0.3346, 0.5934], ["Si", 0.3289, 0.6659, 0.594], ["Si", 0.3278, 0.1693, 0.5931], ["Si", 0.4981, 0.504, 0.5946], ["Si", 0.6635, 0.8371, 0.5954], ["Si", 0.5003, 0.0026, 0.5944], ["Si", 0.6654, 0.3385, 0.5935], ["Si", 0.8355, 0.6719, 0.5927], ["Si", 0.8342, 0.1705, 0.5943], ["C", 0.1648, 0.666, 0.5793], ["C", 0.3332, 0.0028, 0.5806], ["C", 0.1631, 0.1676, 0.5796], ["C", 0.3325, 0.5017, 0.5802], ["C", 0.4971, 0.8347, 0.5807], ["C", 0.4972, 0.3364, 0.5803], ["C", 0.665, 0.6703, 0.581], ["C", 0.8318, 0.0007, 0.581], ["C", 0.6659, 0.1701, 0.5805], ["C", 0.8299, 0.5021, 0.5792], ["C", 0.0015, 0.836, 0.5793], ["C", 0.9981, 0.3343, 0.5794], ["Si", 0.1665, 0.6664, 0.5387], ["Si", 0.3335, 0.0005, 0.5392], ["Si", 0.1657, 0.1666, 0.5389], ["Si", 0.3334, 0.5004, 0.5392], ["Si", 0.4996, 0.8337, 0.5394], ["Si", 0.4995, 0.3342, 0.5391], ["Si", 0.666, 0.6675, 0.5394], ["Si", 0.8329, 0.9998, 0.5396], ["Si", 0.6666, 0.1673, 0.5393], ["Si", 0.8325, 0.5001, 0.5387], ["Si", 0.0003, 0.8339, 0.5388], ["Si", 0.9996, 0.3331, 0.5389], ["C", 0.1667, 0.5, 0.5253], ["C", 0.3333, 0.8333, 0.5253], ["C", 0.1667, 1.0, 0.5253], ["C", 0.3333, 0.3333, 0.5253], ["C", 0.5, 0.6667, 0.5253], ["C", 0.5, 0.1667, 0.5253], ["C", 0.6667, 0.5, 0.5253], ["C", 0.8333, 0.8333, 0.5253], ["C", 0.6667, 1.0, 0.5253], ["C", 0.8333, 0.3333, 0.5253], ["C", 0.0, 0.6667, 0.5253], ["C", 0.0, 0.1667, 0.5253], ["Si", 0.1667, 0.5, 0.4843], ["Si", 0.3333, 0.8333, 0.4843], ["Si", 0.1667, 1.0, 0.4843], ["Si", 0.3333, 0.3333, 0.4843], ["Si", 0.5, 0.6667, 0.4843], ["Si", 0.5, 0.1667, 0.4843], ["Si", 0.6667, 0.5, 0.4843], ["Si", 0.8333, 0.8333, 0.4843], ["Si", 0.6667, 1.0, 0.4843], ["Si", 0.8333, 0.3333, 0.4843], ["Si", 0.0, 0.6667, 0.4843], ["Si", 0.0, 0.1667, 0.4843], ["C", 0.1667, 0.6667, 0.4706], ["C", 0.3333, 0.0, 0.4706], ["C", 0.1667, 0.1667, 0.4706], ["C", 0.3333, 0.5, 0.4706], ["C", 0.5, 0.8333, 0.4706], ["C", 0.5, 0.3333, 0.4706], ["C", 0.6667, 0.6667, 0.4706], ["C", 0.8333, 0.0, 0.4706], ["C", 0.6667, 0.1667, 0.4706], ["C", 0.8333, 0.5, 0.4706], ["C", 0.0, 0.8333, 0.4706], ["C", 0.0, 0.3333, 0.4706], ["Si", 0.1667, 0.6667, 0.4297], ["Si", 0.3333, 0.0, 0.4297], ["Si", 0.1667, 0.1667, 0.4297], ["Si", 0.3333, 0.5, 0.4297], ["Si", 0.5, 0.8333, 0.4297], ["Si", 0.5, 0.3333, 0.4297], ["Si", 0.6667, 0.6667, 0.4297], ["Si", 0.8333, 0.0, 0.4297], ["Si", 0.6667, 0.1667, 0.4297], ["Si", 0.8333, 0.5, 0.4297], ["Si", 0.0, 0.8333, 0.4297], ["Si", 0.0, 0.3333, 0.4297], ["C", 1.0, 0.5, 0.4162], ["C", 0.1667, 0.8333, 0.4162], ["C", 0.0, 0.0, 0.4162], ["C", 0.1667, 0.3333, 0.4162], ["C", 0.3333, 0.6667, 0.4162], ["C", 0.3333, 0.1667, 0.4162], ["C", 0.5, 0.5, 0.4162], ["C", 0.6667, 0.8333, 0.4162], ["C", 0.5, 1.0, 0.4162], ["C", 0.6667, 0.3333, 0.4162], ["C", 0.8333, 0.6667, 0.4162], ["C", 0.8333, 0.1667, 0.4162], ["Si", 1.0, 0.5, 0.3752], ["Si", 0.1667, 0.8333, 0.3752], ["Si", 0.0, 0.0, 0.3752], ["Si", 0.1667, 0.3333, 0.3752], ["Si", 0.3333, 0.6667, 0.3752], ["Si", 0.3333, 0.1667, 0.3752], ["Si", 0.5, 0.5, 0.3752], ["Si", 0.6667, 0.8333, 0.3752], ["Si", 0.5, 1.0, 0.3752], ["Si", 0.6667, 0.3333, 0.3752], ["Si", 0.8333, 0.6667, 0.3752], ["Si", 0.8333, 0.1667, 0.3752], ["C", 0.1667, 0.6667, 0.3616], ["C", 0.3333, 0.0, 0.3616], ["C", 0.1667, 0.1667, 0.3616], ["C", 0.3333, 0.5, 0.3616], ["C", 0.5, 0.8333, 0.3616], ["C", 0.5, 0.3333, 0.3616], ["C", 0.6667, 0.6667, 0.3616], ["C", 0.8333, 0.0, 0.3616], ["C", 0.6667, 0.1667, 0.3616], ["C", 0.8333, 0.5, 0.3616], ["C", 0.0, 0.8333, 0.3616], ["C", 0.0, 0.3333, 0.3616], ["H", 0.1667, 0.6667, 0.3384], ["H", 0.3333, 0.0, 0.3384], ["H", 0.1667, 0.1667, 0.3384], ["H", 0.3333, 0.5, 0.3384], ["H", 0.5, 0.8333, 0.3384], ["H", 0.5, 0.3333, 0.3384], ["H", 0.6667, 0.6667, 0.3384], ["H", 0.8333, 0.0, 0.3384], ["H", 0.6667, 0.1667, 0.3384], ["H", 0.8333, 0.5, 0.3384], ["H", 0.0, 0.8333, 0.3384], ["H", 0.0, 0.3333, 0.3384], ["Si", 0.0028, 0.5037, 0.0], ["Si", 0.171, 0.8387, 0.0004], ["Si", 0.0023, 0.0056, 0.9999], ["Si", 0.1685, 0.3364, 0.0012], ["Si", 0.3377, 0.6714, 0.0013], ["Si", 0.3367, 0.1708, 0.9997], ["Si", 0.5044, 0.5015, 0.0002], ["Si", 0.6679, 0.8372, 0.9984], ["Si", 0.5027, 0.0066, 0.0005], ["Si", 0.6691, 0.3376, 0.9996], ["Si", 0.8402, 0.6747, 0.9991], ["Si", 0.8335, 0.1686, 0.9986], ["C", 0.1691, 0.6701, 0.0136], ["C", 0.3351, 0.0042, 0.0138], ["C", 0.1697, 0.1709, 0.0135], ["C", 0.3371, 0.5029, 0.0138], ["C", 0.5028, 0.8379, 0.0138], ["C", 0.5031, 0.336, 0.0139], ["C", 0.6704, 0.6705, 0.0123], ["C", 0.8342, 0.0031, 0.013], ["C", 0.6706, 0.1725, 0.0136], ["C", 0.8362, 0.505, 0.013], ["C", 0.004, 0.8387, 0.0137], ["C", 0.0007, 0.3355, 0.0132], ["Si", 0.1669, 0.6673, 0.0546], ["Si", 0.3335, 0.0007, 0.0545], ["Si", 0.1671, 0.1672, 0.0545], ["Si", 0.3341, 0.5004, 0.0547], ["Si", 0.5008, 0.8343, 0.0545], ["Si", 0.5006, 0.3336, 0.0545], ["Si", 0.6676, 0.6676, 0.0539], ["Si", 0.8331, 0.0004, 0.054], ["Si", 0.6676, 0.1678, 0.0543], ["Si", 0.8336, 0.5008, 0.0542], ["Si", 0.0004, 0.8341, 0.0544], ["Si", 0.9995, 0.3332, 0.0544], ["C", 0.1667, 0.5, 0.068], ["C", 0.3333, 0.8333, 0.068], ["C", 0.1667, 1.0, 0.068], ["C", 0.3333, 0.3333, 0.068], ["C", 0.5, 0.6667, 0.068], ["C", 0.5, 0.1667, 0.068], ["C", 0.6667, 0.5, 0.068], ["C", 0.8333, 0.8333, 0.068], ["C", 0.6667, 1.0, 0.068], ["C", 0.8333, 0.3333, 0.068], ["C", 0.0, 0.6667, 0.068], ["C", 0.0, 0.1667, 0.068], ["Si", 0.1667, 0.5, 0.109], ["Si", 0.3333, 0.8333, 0.109], ["Si", 0.1667, 1.0, 0.109], ["Si", 0.3333, 0.3333, 0.109], ["Si", 0.5, 0.6667, 0.109], ["Si", 0.5, 0.1667, 0.109], ["Si", 0.6667, 0.5, 0.109], ["Si", 0.8333, 0.8333, 0.109], ["Si", 0.6667, 1.0, 0.109], ["Si", 0.8333, 0.3333, 0.109], ["Si", 0.0, 0.6667, 0.109], ["Si", 0.0, 0.1667, 0.109], ["C", 0.1667, 0.6667, 0.1227], ["C", 0.3333, 0.0, 0.1227], ["C", 0.1667, 0.1667, 0.1227], ["C", 0.3333, 0.5, 0.1227], ["C", 0.5, 0.8333, 0.1227], ["C", 0.5, 0.3333, 0.1227], ["C", 0.6667, 0.6667, 0.1227], ["C", 0.8333, 0.0, 0.1227], ["C", 0.6667, 0.1667, 0.1227], ["C", 0.8333, 0.5, 0.1227], ["C", 0.0, 0.8333, 0.1227], ["C", 0.0, 0.3333, 0.1227], ["Si", 0.1667, 0.6667, 0.1635], ["Si", 0.3333, 0.0, 0.1635], ["Si", 0.1667, 0.1667, 0.1635], ["Si", 0.3333, 0.5, 0.1635], ["Si", 0.5, 0.8333, 0.1635], ["Si", 0.5, 0.3333, 0.1635], ["Si", 0.6667, 0.6667, 0.1635], ["Si", 0.8333, 0.0, 0.1635], ["Si", 0.6667, 0.1667, 0.1635], ["Si", 0.8333, 0.5, 0.1635], ["Si", 0.0, 0.8333, 0.1635], ["Si", 0.0, 0.3333, 0.1635], ["C", 1.0, 0.5, 0.177], ["C", 0.1667, 0.8333, 0.177], ["C", 0.0, 0.0, 0.177], ["C", 0.1667, 0.3333, 0.177], ["C", 0.3333, 0.6667, 0.177], ["C", 0.3333, 0.1667, 0.177], ["C", 0.5, 0.5, 0.177], ["C", 0.6667, 0.8333, 0.177], ["C", 0.5, 1.0, 0.177], ["C", 0.6667, 0.3333, 0.177], ["C", 0.8333, 0.6667, 0.177], ["C", 0.8333, 0.1667, 0.177], ["Si", 1.0, 0.5, 0.218], ["Si", 0.1667, 0.8333, 0.218], ["Si", 0.0, 0.0, 0.218], ["Si", 0.1667, 0.3333, 0.218], ["Si", 0.3333, 0.6667, 0.218], ["Si", 0.3333, 0.1667, 0.218], ["Si", 0.5, 0.5, 0.218], ["Si", 0.6667, 0.8333, 0.218], ["Si", 0.5, 1.0, 0.218], ["Si", 0.6667, 0.3333, 0.218], ["Si", 0.8333, 0.6667, 0.218], ["Si", 0.8333, 0.1667, 0.218], ["C", 0.1667, 0.6667, 0.2317], ["C", 0.3333, 0.0, 0.2317], ["C", 0.1667, 0.1667, 0.2317], ["C", 0.3333, 0.5, 0.2317], ["C", 0.5, 0.8333, 0.2317], ["C", 0.5, 0.3333, 0.2317], ["C", 0.6667, 0.6667, 0.2317], ["C", 0.8333, 0.0, 0.2317], ["C", 0.6667, 0.1667, 0.2317], ["C", 0.8333, 0.5, 0.2317], ["C", 0.0, 0.8333, 0.2317], ["C", 0.0, 0.3333, 0.2317], ["H", 0.1667, 0.6667, 0.2549], ["H", 0.3333, 0.0, 0.2549], ["H", 0.1667, 0.1667, 0.2549], ["H", 0.3333, 0.5, 0.2549], ["H", 0.5, 0.8333, 0.2549], ["H", 0.5, 0.3333, 0.2549], ["H", 0.6667, 0.6667, 0.2549], ["H", 0.8333, 0.0, 0.2549], ["H", 0.6667, 0.1667, 0.2549], ["H", 0.8333, 0.5, 0.2549], ["H", 0.0, 0.8333, 0.2549], ["H", 0.0, 0.3333, 0.2549], ["O", 0.0016, 0.5022, 0.9642], ["Sc", 0.706, 0.9883, 0.8183], ["Sc", 0.4201, 0.3779, 0.8281], ["O", 0.1681, 0.3454, 0.9649], ["Sc", 0.7374, 0.4995, 0.8732], ["O", 0.7497, 0.4926, 0.6962], ["Sc", 0.6213, 0.9729, 0.9396], ["O", 0.0106, 0.9924, 0.6295], ["O", 0.576, 0.5927, 0.744], ["O", 0.5915, 0.5206, 0.85], ["O", 0.8321, 0.1694, 0.9629], ["O", 0.9047, 0.8238, 0.7302], ["O", 0.1913, 0.5243, 0.9192], ["Sc", 0.3029, 0.338, 0.6558], ["Sc", 0.5283, 0.6985, 0.7753], ["O", 0.7531, 0.3393, 0.8551], ["O", 0.6546, 0.3481, 0.6297], ["O", 0.6724, 0.0657, 0.8994], ["Sc", 0.7383, 0.7192, 0.8299], ["O", 0.4083, 0.4779, 0.7936], ["O", 0.4462, 0.1597, 0.9012], ["Sc", 0.9362, 0.6573, 0.7165], ["O", 0.8717, 0.3799, 0.9116], ["Sc", 0.0298, 0.8719, 0.9408], ["O", 0.4798, 0.8783, 0.7866], ["O", 0.4993, 0.5095, 0.6316], ["O", 0.6599, 0.6731, 0.6815], ["O", 0.8634, 0.1458, 0.8419], ["O", 0.5496, 0.0253, 0.8403], ["Sc", 0.4917, 0.1734, 0.6512], ["O", 0.1059, 0.6512, 0.7353], ["O", 0.0935, 0.9779, 0.8993], ["Sc", 0.3825, 0.8103, 0.8288], ["O", 0.8827, 0.7002, 0.8578], ["O", 0.7308, 0.1601, 0.7896], ["O", 0.0808, 0.3567, 0.737], ["O", 0.1683, 0.8224, 0.6284], ["Sc", 0.0334, 0.1718, 0.8177], ["O", 0.2971, 0.7195, 0.6838], ["Sc", 0.7045, 0.5397, 0.6535], ["O", 0.5739, 0.7715, 0.8254], ["O", 0.2983, 0.0177, 0.681], ["Sc", 0.6243, 0.4642, 0.7701], ["O", 0.4662, 0.3146, 0.6794], ["O", 0.2149, 0.7016, 0.8052], ["O", 0.6686, 0.4769, 0.9135], ["O", 0.3362, 0.664, 0.9657], ["O", 0.7915, 0.4425, 0.7539], ["O", 0.0234, 0.7292, 0.6788], ["Sc", 0.4649, 0.999, 0.8854], ["O", 0.499, 0.307, 0.7348], ["Sc", 0.4188, 0.9241, 0.6948], ["Sc", 0.7431, 0.8536, 0.7097], ["Sc", 0.9925, 0.33, 0.9366], ["O", 0.4143, 0.852, 0.9169], ["Sc", 0.0801, 0.8097, 0.8767], ["O", 0.698, 0.8899, 0.7533], ["O", 0.5106, 0.014, 0.6305], ["O", 0.325, 0.1754, 0.6292], ["O", 0.5388, 0.3141, 0.8049], ["O", 0.8607, 0.6869, 0.9634], ["O", 0.7445, 0.6697, 0.7897], ["O", 0.1729, 0.8379, 0.9645], ["Sc", 0.0993, 0.9156, 0.6558], ["O", 0.0332, 0.7042, 0.9146], ["O", 0.4125, 0.9551, 0.7369], ["O", 0.5095, 0.0188, 0.9659], ["Sc", 0.645, 0.2255, 0.822], ["Sc", 0.005, 0.245, 0.6982], ["O", 0.8312, 0.1683, 0.6293], ["Sc", 0.4776, 0.6901, 0.6605], ["Sc", 0.6732, 0.3008, 0.7149], ["Sc", 0.2153, 0.402, 0.7711], ["O", 0.775, 0.199, 0.7323], ["O", 0.082, 0.1227, 0.7768], ["Sc", 0.1666, 0.1891, 0.8895], ["O", 0.4947, 0.4909, 0.9644], ["O", 0.985, 0.4975, 0.6272], ["Sc", 0.124, 0.6271, 0.6545], ["O", 0.1748, 0.2068, 0.6914], ["O", 0.3485, 0.1802, 0.9646], ["Zr", 0.4911, 0.2953, 0.9329], ["O", 0.6469, 0.8415, 0.6313], ["O", 0.0591, 0.4425, 0.6839], ["O", 0.3206, 0.6601, 0.6297], ["O", 0.1163, 0.8669, 0.7742], ["Sc", 0.8362, 0.2277, 0.8801], ["O", 0.0091, 0.0078, 0.9649], ["O", 0.8417, 0.6782, 0.628], ["Sc", 0.2155, 0.5582, 0.7129], ["Sc", 0.7038, 0.0283, 0.657], ["Zr", 0.2509, 0.7828, 0.7661], ["Sc", 0.5369, 0.4994, 0.7067], ["Sc", 0.6161, 0.0208, 0.7551], ["O", 0.8751, 0.9392, 0.8129], ["Sc", 0.3208, 0.1687, 0.7086], ["O", 0.6693, 0.3504, 0.9637], ["O", 0.3665, 0.5074, 0.6882], ["O", 0.2114, 0.2385, 0.8454], ["Zr", 0.3309, 0.4913, 0.9405], ["O", 0.5991, 0.135, 0.6839], ["O", 0.8524, 0.0425, 0.6885], ["Sc", 0.8997, 0.3329, 0.7635], ["O", 0.573, 0.8653, 0.6888], ["O", 0.6615, 0.8423, 0.9634], ["O", 0.1681, 0.3355, 0.6284], ["O", 0.3382, 0.3446, 0.9134], ["Sc", 0.2252, 0.7176, 0.9346], ["O", 0.3243, 0.6184, 0.755], ["O", 0.0095, 0.2229, 0.901], ["Sc", 0.8425, 0.5138, 0.9383], ["O", 0.2762, 0.8484, 0.8625], ["O", 0.0513, 0.3502, 0.7959], ["Zr", 0.9564, 0.9048, 0.7722]]}, "structure_after_r2scan": {"lattice_angstrom": [[9.228, 5.328, 0.0], [-9.228, 5.328, 0.0], [0.0, 0.0, 46.19]], "sites_fractional": [["Si", 0.994, 0.4961, 0.5925], ["Si", 0.1653, 0.8286, 0.5925], ["Si", 0.9996, 0.9975, 0.5944], ["Si", 0.1631, 0.332, 0.5933], ["Si", 0.3286, 0.6631, 0.5937], ["Si", 0.3277, 0.1659, 0.5927], ["Si", 0.4975, 0.5003, 0.5943], ["Si", 0.6628, 0.8329, 0.5948], ["Si", 0.5001, 0.9988, 0.5938], ["Si", 0.6648, 0.3346, 0.5931], ["Si", 0.8346, 0.6685, 0.5926], ["Si", 0.8337, 0.1671, 0.5943], ["C", 0.1641, 0.6632, 0.5793], ["C", 0.3325, 0.9995, 0.5806], ["C", 0.1629, 0.1653, 0.5796], ["C", 0.3322, 0.4991, 0.5801], ["C", 0.4968, 0.8315, 0.5804], ["C", 0.4969, 0.3333, 0.5802], ["C", 0.6646, 0.6669, 0.5808], ["C", 0.8316, 0.9979, 0.5811], ["C", 0.6659, 0.1673, 0.5804], ["C", 0.8295, 0.4994, 0.5792], ["C", 0.0008, 0.833, 0.5794], ["C", 0.9978, 0.3316, 0.5795], ["Si", 0.1663, 0.6659, 0.5387], ["Si", 0.3333, 0.9999, 0.5391], ["Si", 0.1656, 0.1662, 0.5389], ["Si", 0.3334, 0.4998, 0.5391], ["Si", 0.4994, 0.833, 0.5392], ["Si", 0.4994, 0.3337, 0.539], ["Si", 0.6659, 0.6668, 0.5393], ["Si", 0.8331, 0.9994, 0.5396], ["Si", 0.6667, 0.1669, 0.5392], ["Si", 0.8324, 0.4996, 0.5386], ["Si", 0.0002, 0.8333, 0.5388], ["Si", 0.9995, 0.3326, 0.5389], ["C", 0.1667, 0.5, 0.5253], ["C", 0.3333, 0.8333, 0.5253], ["C", 0.1667, 1.0, 0.5253], ["C", 0.3333, 0.3333, 0.5253], ["C", 0.5, 0.6667, 0.5253], ["C", 0.5, 0.1667, 0.5253], ["C", 0.6667, 0.5, 0.5253], ["C", 0.8333, 0.8333, 0.5253], ["C", 0.6667, 1.0, 0.5253], ["C", 0.8333, 0.3333, 0.5253], ["C", 0.0, 0.6667, 0.5253], ["C", 0.0, 0.1667, 0.5253], ["Si", 0.1667, 0.5, 0.4843], ["Si", 0.3333, 0.8333, 0.4843], ["Si", 0.1667, 1.0, 0.4843], ["Si", 0.3333, 0.3333, 0.4843], ["Si", 0.5, 0.6667, 0.4843], ["Si", 0.5, 0.1667, 0.4843], ["Si", 0.6667, 0.5, 0.4843], ["Si", 0.8333, 0.8333, 0.4843], ["Si", 0.6667, 1.0, 0.4843], ["Si", 0.8333, 0.3333, 0.4843], ["Si", 0.0, 0.6667, 0.4843], ["Si", 0.0, 0.1667, 0.4843], ["C", 0.1667, 0.6667, 0.4706], ["C", 0.3333, 0.0, 0.4706], ["C", 0.1667, 0.1667, 0.4706], ["C", 0.3333, 0.5, 0.4706], ["C", 0.5, 0.8333, 0.4706], ["C", 0.5, 0.3333, 0.4706], ["C", 0.6667, 0.6667, 0.4706], ["C", 0.8333, 0.0, 0.4706], ["C", 0.6667, 0.1667, 0.4706], ["C", 0.8333, 0.5, 0.4706], ["C", 0.0, 0.8333, 0.4706], ["C", 0.0, 0.3333, 0.4706], ["Si", 0.1667, 0.6667, 0.4297], ["Si", 0.3333, 0.0, 0.4297], ["Si", 0.1667, 0.1667, 0.4297], ["Si", 0.3333, 0.5, 0.4297], ["Si", 0.5, 0.8333, 0.4297], ["Si", 0.5, 0.3333, 0.4297], ["Si", 0.6667, 0.6667, 0.4297], ["Si", 0.8333, 0.0, 0.4297], ["Si", 0.6667, 0.1667, 0.4297], ["Si", 0.8333, 0.5, 0.4297], ["Si", 0.0, 0.8333, 0.4297], ["Si", 0.0, 0.3333, 0.4297], ["C", 1.0, 0.5, 0.4162], ["C", 0.1667, 0.8333, 0.4162], ["C", 0.0, 0.0, 0.4162], ["C", 0.1667, 0.3333, 0.4162], ["C", 0.3333, 0.6667, 0.4162], ["C", 0.3333, 0.1667, 0.4162], ["C", 0.5, 0.5, 0.4162], ["C", 0.6667, 0.8333, 0.4162], ["C", 0.5, 1.0, 0.4162], ["C", 0.6667, 0.3333, 0.4162], ["C", 0.8333, 0.6667, 0.4162], ["C", 0.8333, 0.1667, 0.4162], ["Si", 1.0, 0.5, 0.3752], ["Si", 0.1667, 0.8333, 0.3752], ["Si", 0.0, 0.0, 0.3752], ["Si", 0.1667, 0.3333, 0.3752], ["Si", 0.3333, 0.6667, 0.3752], ["Si", 0.3333, 0.1667, 0.3752], ["Si", 0.5, 0.5, 0.3752], ["Si", 0.6667, 0.8333, 0.3752], ["Si", 0.5, 1.0, 0.3752], ["Si", 0.6667, 0.3333, 0.3752], ["Si", 0.8333, 0.6667, 0.3752], ["Si", 0.8333, 0.1667, 0.3752], ["C", 0.1667, 0.6667, 0.3616], ["C", 0.3333, 0.0, 0.3616], ["C", 0.1667, 0.1667, 0.3616], ["C", 0.3333, 0.5, 0.3616], ["C", 0.5, 0.8333, 0.3616], ["C", 0.5, 0.3333, 0.3616], ["C", 0.6667, 0.6667, 0.3616], ["C", 0.8333, 0.0, 0.3616], ["C", 0.6667, 0.1667, 0.3616], ["C", 0.8333, 0.5, 0.3616], ["C", 0.0, 0.8333, 0.3616], ["C", 0.0, 0.3333, 0.3616], ["H", 0.1667, 0.6667, 0.3384], ["H", 0.3333, 0.0, 0.3384], ["H", 0.1667, 0.1667, 0.3384], ["H", 0.3333, 0.5, 0.3384], ["H", 0.5, 0.8333, 0.3384], ["H", 0.5, 0.3333, 0.3384], ["H", 0.6667, 0.6667, 0.3384], ["H", 0.8333, 0.0, 0.3384], ["H", 0.6667, 0.1667, 0.3384], ["H", 0.8333, 0.5, 0.3384], ["H", 0.0, 0.8333, 0.3384], ["H", 0.0, 0.3333, 0.3384], ["Si", 0.0018, 0.5001, 0.9999], ["Si", 0.1701, 0.8353, 0.0003], ["Si", 0.0014, 0.002, 0.9996], ["Si", 0.1671, 0.3327, 0.0011], ["Si", 0.3367, 0.6676, 0.0012], ["Si", 0.3354, 0.1673, 0.9998], ["Si", 0.5031, 0.4982, 1.0], ["Si", 0.6668, 0.8339, 0.9985], ["Si", 0.5013, 0.0031, 0.0004], ["Si", 0.6676, 0.3339, 0.9997], ["Si", 0.8385, 0.6709, 0.9991], ["Si", 0.8321, 0.1649, 0.9986], ["C", 0.1682, 0.6669, 0.0133], ["C", 0.3341, 0.0011, 0.0137], ["C", 0.1685, 0.1676, 0.0133], ["C", 0.3358, 0.4996, 0.0137], ["C", 0.5016, 0.8348, 0.0137], ["C", 0.502, 0.3331, 0.0138], ["C", 0.6691, 0.6675, 0.0122], ["C", 0.8337, 0.0002, 0.0128], ["C", 0.6693, 0.1691, 0.0134], ["C", 0.8353, 0.5018, 0.0127], ["C", 0.0029, 0.8354, 0.0135], ["C", 0.9997, 0.3324, 0.013], ["Si", 0.1667, 0.6667, 0.0545], ["Si", 0.3333, 0.0002, 0.0545], ["Si", 0.1669, 0.1666, 0.0544], ["Si", 0.3339, 0.4997, 0.0546], ["Si", 0.5005, 0.8338, 0.0544], ["Si", 0.5004, 0.3331, 0.0545], ["Si", 0.6673, 0.6669, 0.0539], ["Si", 0.8331, 0.9999, 0.0539], ["Si", 0.6674, 0.1672, 0.0543], ["Si", 0.8335, 0.5003, 0.0541], ["Si", 0.0003, 0.8336, 0.0543], ["Si", 0.9993, 0.3326, 0.0543], ["C", 0.1667, 0.5, 0.068], ["C", 0.3333, 0.8333, 0.068], ["C", 0.1667, 1.0, 0.068], ["C", 0.3333, 0.3333, 0.068], ["C", 0.5, 0.6667, 0.068], ["C", 0.5, 0.1667, 0.068], ["C", 0.6667, 0.5, 0.068], ["C", 0.8333, 0.8333, 0.068], ["C", 0.6667, 1.0, 0.068], ["C", 0.8333, 0.3333, 0.068], ["C", 0.0, 0.6667, 0.068], ["C", 0.0, 0.1667, 0.068], ["Si", 0.1667, 0.5, 0.109], ["Si", 0.3333, 0.8333, 0.109], ["Si", 0.1667, 1.0, 0.109], ["Si", 0.3333, 0.3333, 0.109], ["Si", 0.5, 0.6667, 0.109], ["Si", 0.5, 0.1667, 0.109], ["Si", 0.6667, 0.5, 0.109], ["Si", 0.8333, 0.8333, 0.109], ["Si", 0.6667, 1.0, 0.109], ["Si", 0.8333, 0.3333, 0.109], ["Si", 0.0, 0.6667, 0.109], ["Si", 0.0, 0.1667, 0.109], ["C", 0.1667, 0.6667, 0.1227], ["C", 0.3333, 0.0, 0.1227], ["C", 0.1667, 0.1667, 0.1227], ["C", 0.3333, 0.5, 0.1227], ["C", 0.5, 0.8333, 0.1227], ["C", 0.5, 0.3333, 0.1227], ["C", 0.6667, 0.6667, 0.1227], ["C", 0.8333, 0.0, 0.1227], ["C", 0.6667, 0.1667, 0.1227], ["C", 0.8333, 0.5, 0.1227], ["C", 0.0, 0.8333, 0.1227], ["C", 0.0, 0.3333, 0.1227], ["Si", 0.1667, 0.6667, 0.1635], ["Si", 0.3333, 0.0, 0.1635], ["Si", 0.1667, 0.1667, 0.1635], ["Si", 0.3333, 0.5, 0.1635], ["Si", 0.5, 0.8333, 0.1635], ["Si", 0.5, 0.3333, 0.1635], ["Si", 0.6667, 0.6667, 0.1635], ["Si", 0.8333, 0.0, 0.1635], ["Si", 0.6667, 0.1667, 0.1635], ["Si", 0.8333, 0.5, 0.1635], ["Si", 0.0, 0.8333, 0.1635], ["Si", 0.0, 0.3333, 0.1635], ["C", 1.0, 0.5, 0.177], ["C", 0.1667, 0.8333, 0.177], ["C", 0.0, 0.0, 0.177], ["C", 0.1667, 0.3333, 0.177], ["C", 0.3333, 0.6667, 0.177], ["C", 0.3333, 0.1667, 0.177], ["C", 0.5, 0.5, 0.177], ["C", 0.6667, 0.8333, 0.177], ["C", 0.5, 1.0, 0.177], ["C", 0.6667, 0.3333, 0.177], ["C", 0.8333, 0.6667, 0.177], ["C", 0.8333, 0.1667, 0.177], ["Si", 1.0, 0.5, 0.218], ["Si", 0.1667, 0.8333, 0.218], ["Si", 0.0, 0.0, 0.218], ["Si", 0.1667, 0.3333, 0.218], ["Si", 0.3333, 0.6667, 0.218], ["Si", 0.3333, 0.1667, 0.218], ["Si", 0.5, 0.5, 0.218], ["Si", 0.6667, 0.8333, 0.218], ["Si", 0.5, 1.0, 0.218], ["Si", 0.6667, 0.3333, 0.218], ["Si", 0.8333, 0.6667, 0.218], ["Si", 0.8333, 0.1667, 0.218], ["C", 0.1667, 0.6667, 0.2317], ["C", 0.3333, 0.0, 0.2317], ["C", 0.1667, 0.1667, 0.2317], ["C", 0.3333, 0.5, 0.2317], ["C", 0.5, 0.8333, 0.2317], ["C", 0.5, 0.3333, 0.2317], ["C", 0.6667, 0.6667, 0.2317], ["C", 0.8333, 0.0, 0.2317], ["C", 0.6667, 0.1667, 0.2317], ["C", 0.8333, 0.5, 0.2317], ["C", 0.0, 0.8333, 0.2317], ["C", 0.0, 0.3333, 0.2317], ["H", 0.1667, 0.6667, 0.2549], ["H", 0.3333, 0.0, 0.2549], ["H", 0.1667, 0.1667, 0.2549], ["H", 0.3333, 0.5, 0.2549], ["H", 0.5, 0.8333, 0.2549], ["H", 0.5, 0.3333, 0.2549], ["H", 0.6667, 0.6667, 0.2549], ["H", 0.8333, 0.0, 0.2549], ["H", 0.6667, 0.1667, 0.2549], ["H", 0.8333, 0.5, 0.2549], ["H", 0.0, 0.8333, 0.2549], ["H", 0.0, 0.3333, 0.2549], ["O", 0.0012, 0.4968, 0.9638], ["Sc", 0.6995, 0.9648, 0.8186], ["Sc", 0.4149, 0.3515, 0.8278], ["O", 0.1658, 0.3389, 0.9647], ["Sc", 0.7354, 0.4793, 0.8734], ["O", 0.7477, 0.4794, 0.6963], ["Sc", 0.6227, 0.9698, 0.9402], ["O", 0.0114, 0.9892, 0.6295], ["O", 0.5692, 0.569, 0.7445], ["O", 0.5885, 0.4963, 0.8488], ["O", 0.8294, 0.1643, 0.9626], ["O", 0.8989, 0.8097, 0.7301], ["O", 0.1901, 0.5167, 0.9187], ["Sc", 0.302, 0.3263, 0.6549], ["Sc", 0.516, 0.6724, 0.7751], ["O", 0.7495, 0.3189, 0.8545], ["O", 0.6527, 0.3409, 0.6294], ["O", 0.6712, 0.0513, 0.8987], ["Sc", 0.7343, 0.6952, 0.8295], ["O", 0.4022, 0.4487, 0.7928], ["O", 0.4499, 0.1516, 0.901], ["Sc", 0.9346, 0.6446, 0.7162], ["O", 0.8692, 0.3706, 0.911], ["Sc", 0.0256, 0.8628, 0.941], ["O", 0.4667, 0.8545, 0.7867], ["O", 0.4984, 0.5029, 0.6314], ["O", 0.6571, 0.6605, 0.6814], ["O", 0.8566, 0.123, 0.8419], ["O", 0.5424, 0.0016, 0.8398], ["Sc", 0.4909, 0.1633, 0.6506], ["O", 0.0989, 0.6283, 0.7351], ["O", 0.0904, 0.9654, 0.8989], ["Sc", 0.3734, 0.7869, 0.8294], ["O", 0.8784, 0.6808, 0.8578], ["O", 0.725, 0.134, 0.7896], ["O", 0.0735, 0.3306, 0.7363], ["O", 0.1667, 0.8165, 0.6284], ["Sc", 0.0275, 0.1482, 0.8183], ["O", 0.2927, 0.7033, 0.6843], ["Sc", 0.7044, 0.5296, 0.6531], ["O", 0.5678, 0.7461, 0.824], ["O", 0.2957, 0.0049, 0.6799], ["Sc", 0.6168, 0.4395, 0.7701], ["O", 0.4649, 0.3036, 0.6789], ["O", 0.2062, 0.6772, 0.8057], ["O", 0.6667, 0.4668, 0.9132], ["O", 0.3341, 0.6563, 0.9655], ["O", 0.7843, 0.4162, 0.7542], ["O", 0.0218, 0.7193, 0.6789], ["Sc", 0.4623, 0.9848, 0.8858], ["O", 0.4964, 0.2881, 0.7343], ["Sc", 0.4133, 0.909, 0.6943], ["Sc", 0.7365, 0.8404, 0.709], ["Sc", 0.992, 0.3233, 0.9368], ["O", 0.4122, 0.8413, 0.9171], ["Sc", 0.0758, 0.7957, 0.8769], ["O", 0.6801, 0.8639, 0.7524], ["O", 0.5107, 0.0072, 0.6299], ["O", 0.3259, 0.17, 0.6289], ["O", 0.5313, 0.2858, 0.8044], ["O", 0.8582, 0.6799, 0.9632], ["O", 0.7457, 0.6468, 0.7893], ["O", 0.1707, 0.8321, 0.9643], ["Sc", 0.0945, 0.9058, 0.6555], ["O", 0.0302, 0.6933, 0.9147], ["O", 0.4023, 0.9306, 0.7366], ["O", 0.5069, 0.0133, 0.9656], ["Sc", 0.6404, 0.2017, 0.8221], ["Sc", 0.0026, 0.228, 0.6968], ["O", 0.8296, 0.1622, 0.6294], ["Sc", 0.4754, 0.6769, 0.6595], ["Sc", 0.6723, 0.2856, 0.7149], ["Sc", 0.2053, 0.367, 0.7704], ["O", 0.7652, 0.1734, 0.7323], ["O", 0.0798, 0.1029, 0.7768], ["Sc", 0.166, 0.1776, 0.8903], ["O", 0.4937, 0.4847, 0.9641], ["O", 0.9827, 0.4932, 0.6271], ["Sc", 0.1239, 0.6183, 0.6543], ["O", 0.1733, 0.1922, 0.6908], ["O", 0.3457, 0.1733, 0.9645], ["Zr", 0.4891, 0.286, 0.9334], ["O", 0.6452, 0.8324, 0.6308], ["O", 0.0552, 0.4275, 0.6837], ["O", 0.3202, 0.6559, 0.6295], ["O", 0.1086, 0.842, 0.7738], ["Sc", 0.8363, 0.2142, 0.8803], ["O", 0.0075, 0.0012, 0.9645], ["O", 0.8393, 0.6727, 0.628], ["Sc", 0.2106, 0.539, 0.7128], ["Sc", 0.7002, 0.0167, 0.6559], ["Zr", 0.2428, 0.7569, 0.7664], ["Sc", 0.5353, 0.4854, 0.7063], ["Sc", 0.6029, 0.9972, 0.7554], ["O", 0.8696, 0.9172, 0.8126], ["Sc", 0.32, 0.1548, 0.7076], ["O", 0.6679, 0.3445, 0.9636], ["O", 0.365, 0.4942, 0.688], ["O", 0.207, 0.2178, 0.8453], ["Zr", 0.33, 0.4844, 0.9406], ["O", 0.5946, 0.1221, 0.6838], ["O", 0.8486, 0.0266, 0.6876], ["Sc", 0.8922, 0.3062, 0.7631], ["O", 0.5686, 0.852, 0.6876], ["O", 0.6597, 0.8375, 0.9634], ["O", 0.169, 0.333, 0.6285], ["O", 0.3372, 0.3353, 0.9134], ["Sc", 0.2221, 0.7078, 0.9352], ["O", 0.3147, 0.5906, 0.7553], ["O", 0.0101, 0.2142, 0.9011], ["Sc", 0.84, 0.5061, 0.9386], ["O", 0.2721, 0.8346, 0.8624], ["O", 0.0443, 0.3234, 0.7954], ["Zr", 0.9507, 0.8814, 0.7723]]}, "definitions": "The barrier for holes is the channel's valence edge less the insulator's, and that for electrons is the insulator's conduction edge less the channel's. By our own rule, the glass's valence edge passes over one filled level for every 20 anions, which in oxides usually puts it 0.2 to 0.7 eV under the highest, and with nitrogen can put it further. Its conduction edge passes over up to as many empty levels that are spread over fewer than ten atoms.", "run_times": ["r²SCAN and HSE06 on the channel's crystal (8 atoms): 8 s on 16 vCPUs (Intel Xeon).", "melt, quench and vibrations of the glass with PET-MAD, 6 runs (102 atoms): 2,577 to 2,705 s each on 4 vCPUs (AMD EPYC).", "r²SCAN relaxation of the glass in the DFT code, 6 runs (102 atoms): 102 to 229 s each on 16 vCPUs (AMD EPYC, Intel Xeon).", "levels of the glass in the DFT code, once with HSE06 and twice with dielectric-dependent PBE0, 6 runs (102 atoms): 208 to 728 s each on 16 vCPUs (AMD EPYC, Intel Xeon).", "melt and quench of the insulator on the channel with PET-MAD, 10 runs (282 atoms): 1,263 to 1,778 s each on 16 vCPUs (AMD EPYC).", "r²SCAN relaxation of the stack in the DFT code, 10 runs (378 atoms): 177 to 737 s each on 16 vCPUs (AMD EPYC, Intel Xeon)."]}